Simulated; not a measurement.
{"formula": "Sr2MnO4", "space_group": "I4/mmm", "property": "dielectric response", "method": {"name": "r²SCAN+U (U = 1.7 eV on Mn) finite displacements for the vibrations and the Born charges, by forces and Berry phases, and PBEsol+U (U = 3.9 eV on Mn) perturbation theory for the electronic permittivity, at 0 K, in its magnetic order and averaged over that order's domains", "program": "dft", "known_error": "In our tests on magnetic insulators, nearly all with a U, PBEsol's electronic permittivity on its own structures was typically 17% above the measured one (17 crystals, whose mean errors ran from 5 to 40%), and in CrN, where it stood in as it does here, both permittivities were about 35% above those of one measured film."}, "notes": ["The indices and the reflectance, at normal incidence, hold well below the gap and above the vibrations, and the polarisability is by Clausius and Mossotti's relation. A single permittivity is a mean over directions, and the single index and the reflectance follow from the mean electronic permittivity. The principal indices are listed lowest first, and the birefringence is their spread.", "Tensors have x along a and y in the plane of a and b, and a Born tensor is that of the atom at its site's listed position, with a row for each direction of the field. An element's sites are numbered in the structure's order.", "The listed frequencies are harmonic, at Γ and transverse, with each degenerate set given once. Stability away from Γ wasn't calculated.", "The remaining notes are on the crystal's structure and ground state.", "In our tests on oxides, the gap in r²SCAN with a U missed measured ones by 0.5 eV on average, and was about as often too wide as too narrow.", "r²SCAN+U can choose the wrong magnetic order, or give one to a crystal that really has none."], "caution": "Some of these results are doubtful; see the notes after them.", "values": {"static_permittivity": 23.0, "electronic_permittivity": 6.31, "ionic_permittivity": 16.7, "refractive_index": 2.51, "principal_refractive_indices": [2.326, 2.601, 2.601], "birefringence": 0.276, "reflectance_below_the_gap": 0.185, "electronic_polarisability_Å3_per_formula_unit": 13.7, "static_permittivity_tensor": [[27.2, 0, 0], [0, 27.2, 0], [0, 0, 14.8]], "electronic_permittivity_tensor": [[6.77, 0, 0], [0, 6.77, 0], [0, 0, 5.41]], "born_charges_e": [{"site": "Sr", "mean": 2.5, "tensor": [[2.41, 0, 0], [0, 2.41, 0], [0, 0, 2.68]]}, {"site": "Mn", "mean": 5.7, "tensor": [[6.64, 0, 0], [0, 6.64, 0], [0, 0, 3.8]]}, {"site": "O1", "mean": -2.96, "tensor": [[-1.72, 0, 0], [0, -6.03, 0], [0, 0, -1.14]]}, {"site": "O2", "mean": -2.38, "tensor": [[-1.85, 0, 0], [0, -1.85, 0], [0, 0, -3.45]]}], "infrared_active_frequencies_cm-1": [185, 222, 303, 313, 397, 460, 518], "permittivity_that_each_adds": [2.49, 1.15, 0.82, 8.97, 1.73, 0.24, 1.33], "other_optical_frequencies_cm-1": [132, 211, 301, 323, 531], "highest_polar_longitudinal_frequency_cm-1": 686}, "structure": {"cell": {"a": 3.789, "c": 12.494}, "sites": [["Sr", "4e", 0, 0, 0.3557], ["Mn", "2a", 0, 0, 0], ["O", "4c", 0, 0.5, 0], ["O", "4e", 0, 0, 0.1554]], "relaxed_in": "r²SCAN+U (U = 1.7 eV on Mn)", "starting_structure": "a measured one from the Crystallography Open Database"}, "ground_state": {"method": "r²SCAN+U", "program": "dft", "energy_above_hull_meV_per_atom": 0, "magnetic_order": "antiferromagnetic"}, "notes_on_the_results": {"notes": ["Perturbation theory here doesn't take r²SCAN with spin, so the electronic permittivity is PBEsol+U's, on the same structure. HSE06 gave no electronic permittivity. The response to a field didn't converge with the k-points of our usual mesh, and no finer one was run. So PBEsol stood in for HSE06, with a U of 3.9 eV on Mn. In our tests PBEsol+U's value was 8 to 34% above HSE06's in seven magnets, and 81% in one with a narrow gap, so it doesn't compare well with another crystal's in HSE06.", "Of the 16.7 that the ions add to the mean permittivity, 8.97 comes from the vibration at 313 cm⁻¹ (kinetic energy 50% O and 49% Mn), 2.49 from that at 185 cm⁻¹ (40% Sr, 31% Mn and 29% O) and 1.73 from that at 397 cm⁻¹ (50% Mn and 50% O). The polar vibrations' mean frequency, weighted by what each adds and taken over inverse squares, is 280 cm⁻¹.", "The lowest optical vibration's kinetic energy is 100% Sr, and the highest one's 100% O.", "With so narrow a gap the electronic permittivity can be far off.", "The structure's symmetry forbids piezoelectricity.", "For comparison, the crystal was relaxed again and calculated wholly in PBEsol, with a U of 3.9 eV on Mn. Its volume there is 1.4% smaller. That gives a mean electronic permittivity of 6.27 and a static one of 22.2, with the lowest vibration at 129 cm⁻¹. That relaxation, and any run in PBEsol with phonons or Berry phases, count in this record's times, but not in its values."]}, "run_times": {"this_property": ["r²SCAN+U finite-difference Γ-point phonons with their ground state (14 atoms, 128 k-points, spin-polarised): 6.8 min on 16 vCPUs (AMD EPYC).", "r²SCAN+U single point with Berry-phase polarisation, 11 runs (14 atoms, 7×7×7 k-mesh, spin-polarised): 33 s to 1.8 min each on 16 vCPUs (AMD EPYC), summing to 13 min.", "HSE06 single point (14 atoms, 48 k-points, spin-polarised): 13 min on 16 vCPUs (AMD EPYC).", "HSE06 DFPT permittivity and Born charges with their ground state (14 atoms, 48 k-points, spin-polarised): 30 min on 32 vCPUs (AMD EPYC).", "PBEsol+U single point, 4 runs (14 atoms, spin-polarised): from 8 s (75 k-points) to 15 s (256 k-points) on 4 vCPUs (AMD EPYC), summing to 48 s.", "PBEsol+U single point with band energies, 2 runs (14 atoms, 200 k-points, bands at 133 k-points, spin-polarised): 8 to 13 s each on 16 vCPUs (AMD EPYC).", "PBEsol+U single point with band energies, 2 runs (14 atoms, 200 k-points, bands at 22 k-points, spin-polarised): 16 to 23 s each on 4 vCPUs.", "PBEsol+U DFPT permittivity and Born charges with their ground state (14 atoms, 128 k-points, 256-point k-mesh for the field's response in a reduced basis, spin-polarised): 3.4 min on 16 vCPUs (AMD EPYC).", "PBEsol+U relaxation (14 atoms, 120 k-points, spin-polarised, 6 steps): 29 s on 16 vCPUs (AMD EPYC).", "PBEsol+U DFPT Γ-point phonons, permittivity and Born charges with their ground state (14 atoms, 128 k-points, 256-point k-mesh for the field's response in a reduced basis, spin-polarised): 5.3 min on 16 vCPUs (AMD EPYC).", "Together these used 27 vCPU-hours."]}}